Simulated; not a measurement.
{"material": "amorphous Si₂₄Se₇₆", "nominal_atomic_percent": {"Se": 76.0, "Si": 24.0}, "how_its_cells_were_made": "A learned potential (a NEP) cooled 6 melts of about 100 atoms (starting temperature 1200 K) at 0.7 K/ps, under 0.3 GPa, and another, PET-MAD, annealed them. VASP, in r²SCAN+rVV10 without spin, then relaxed each glass's atoms and volume at 0 K. The melts were cooled under a load, which was chosen to bring six trial glasses near their measured densities. So fast a quench leaves more disorder than a real glass has, and the composition may really crystallise or unmix.", "cells": 6, "density": {"method": "The volume that VASP's r²SCAN+rVV10 gave after the learned potential's quench.", "known_error": "It was about 4% under the measured density in 32 chalcogenide glasses and films.", "g_per_cm3": 3.5}, "thermal_conductivity": {"method": "Calculated by the harmonic theory of Allen and Feldman, in r²SCAN+rVV10 without spin, by our plane-wave PAW DFT code. That relaxed each cell's atoms again at its volume, to 0.003 eV/Å, and found its force constants by perturbation theory, at 300 eV and Γ. They were interpolated to 4×4×4 wavevectors, with the long-ranged forces of the Born charges. A mode's diffusivity sums its couplings to the others by the heat flux, and we gave that sum's delta function a Gaussian's standard deviation of 0.43 to 0.45 meV, which is four spacings of the lower half of the modes. The modes have Bose–Einstein statistics, and the structure is frozen at every temperature. Anharmonicity, the long free paths of sound waves, any electrons' heat and a film's interfaces are left out.", "known_error": "It usually reads low, and it failed its check on changes. For about 35 chalcogenide glasses and films at room temperature, it gave a median of about 0.75 of the measured value, and 0.6 to 1.15 for eight in ten. Most bulk selenides read about 0.7, as did Ge₂Sb₂Te₅, the best-measured film, while one laboratory's films and two Te-rich glasses mostly read high. It followed the changes among bulk Ge–Ga–Se glasses, but among like tellurides it did worse than assuming none. Other temperatures are unchecked, and many such glasses soften or crystallise below 600 K.", "numerical_tests": "In tests on about ten chalcogenide cells, another k-point moved the value at 300 K by up to 4%, and the recommended 500 eV by about 1% at most. Leaving out the Born charges' forces lowered it by 2 to 6%. VASP's force constants, with our own sum, gave 7% more in one cell. Twice the atoms moved GeSe₂'s by −1 ± 3%.", "cautions": ["Some of these results are doubtful; see the notes after them."], "at_300_k_w_per_m_k": 0.139, "its_standard_error_over_the_cells": 0.002, "by_cell_at_300_k_w_per_m_k": {"1": 0.145, "2": 0.136, "3": 0.137, "4": 0.14, "5": 0.132, "6": 0.142}, "thermal_diffusivity_at_300_k_mm2_per_s": 0.117, "by_temperature_w_per_m_k": {"100 K": 0.116, "150 K": 0.126, "200 K": 0.132, "250 K": 0.136, "300 K": 0.139, "400 K": 0.141, "500 K": 0.143, "600 K": 0.144}, "notes_on_the_results": {"cautions": ["In cell 6, halving or doubling the Gaussian changes the value at 300 K by 11%."]}}, "minimum_thermal_conductivity": {"method": "Cahill and Pohl's formula, for comparison, with the speeds of sound from Voigt's averages of VASP's r²SCAN+rVV10 elastic constants. For those a learned potential proposed how the ions follow a strain.", "known_error": "It reads high. For about 35 chalcogenides, the value at 300 K was a median 1.3 times the measured one, and 1.1 to 2.1 for eight in ten. Such cells' Young's moduli average about 14% under the measured ones, so the speeds are probably a little low.", "longitudinal_and_transverse_speeds_km_per_s": [2.04, 1.09], "at_300_k_w_per_m_k": 0.23, "at_high_temperature_w_per_m_k": 0.24}, "thermodynamics": {"method": "Our harmonic sums over the same r²SCAN+rVV10 modes of our DFT code, at constant volume.", "known_error": "They weren't checked against measurements. They leave out anharmonicity, expansion, the glass transition and the configurational entropy.", "heat_capacity_j_per_g_k": {"100 K": 0.225, "150 K": 0.275, "200 K": 0.306, "250 K": 0.325, "300 K": 0.338, "400 K": 0.352, "500 K": 0.359, "600 K": 0.364}, "vibrational_entropy_at_300_k_j_per_k_and_mole_of_atoms": 37.6, "zero_point_energy_mev_per_atom": 35.7}, "vibrations": {"method": "Our sums over the same harmonic r²SCAN+rVV10 modes and Allen–Feldman diffusivities of our DFT code, with the cells pooled. A participation ratio is 1 where all atoms share a mode's energy equally.", "known_error": "They weren't checked against measurements. In four cells of various glasses, VASP's wavenumbers agreed within about 5 cm⁻¹ (root mean square). So small a cell describes the lowest band poorly, and overstates a localised mode's participation ratio.", "columns": ["per cent of the modes", "their mean diffusivity in mm²/s", "per cent of the conductivity at 300 K", "their mean participation ratio at Γ", "per cent of the infrared intensity at Γ, by the Born charges of every cell"], "by_wavenumber_per_cm": {"0 to 50": [16.2, 0.279, 42.6, 0.39, 0.2], "50 to 100": [20.3, 0.156, 29.6, 0.37, 0.9], "100 to 150": [17.8, 0.083, 13.5, 0.32, 1.6], "150 to 200": [4.6, 0.041, 1.7, 0.18, 0.2], "200 to 250": [11.4, 0.013, 1.3, 0.1, 2.9], "250 to 300": [5.7, 0.003, 0.1, 0.04, 1.5], "300 to 350": [2.2, 0.005, 0.1, 0.04, 1.6], "350 to 400": [6.1, 0.082, 3.6, 0.1, 54.6], "400 to 450": [7.1, 0.102, 4.9, 0.12, 24.3], "450 to 500": [8.0, 0.05, 2.6, 0.12, 12.0], "500 to 550": [0.5, 0.003, 0.0, 0.04, 0.2]}}, "dielectric_response": {"method": "Perturbation theory in r²SCAN+rVV10 by our DFT code, on one shifted k-point, with the ions' part from the harmonic modes at Γ. One soft mode can dominate that part in a cell, so these are medians over every cell.", "known_error": "These weren't checked against measurements, and defect levels in a quenched cell's gap can inflate them. In 99 chalcogenide cells the electronic constant was a median 6% above that of a method in VASP, and the static one 9%.", "electronic_dielectric_constant": 5.05, "static_dielectric_constant": 6.36, "mean_born_charges_e": {"Se": -0.7, "Si": 2.23}}, "run_times": ["r²SCAN+rVV10 relaxation, perturbation theory with a field and Allen–Feldman sums in our DFT code, 6 runs (100 atoms): 676 to 1,001 s each on 16 vCPUs (AMD EPYC)."]}